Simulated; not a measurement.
{"formula": "Zr2Rh3Zn2", "space_group": "C2/m", "property": "orbital make-up of the electronic states", "method": {"name": "r²SCAN, with Löwdin's projections of the states", "program": "our DFT code", "known_error": "In our tests on 61 crystals, our DFT code and VASP agreed within 0.05 eV on a centre and 1 point on a share nine times in ten, but another choice of orbitals often changes a share by 10 to 60% of itself, and typically moves a centre by 0.1 eV, or by 0.3 for an early metal's d and 0.7 for a metal's p."}, "notes": ["Our DFT code projects the states on free atoms' orbitals, made orthogonal by Löwdin's method, and our own script averages over energy, so counts and shares are approximate.", "A shell's centre is the mean energy of the middle 80% of its filled states, over all its element's atoms, and its marks are the means around their 10% and 90% points. Its count includes its share of the bonds, so a formally empty shell has one too.", "In our tests against measurement (in arXiv:1505.05245 and arXiv:2007.11150), r²SCAN put the d states of Zn and Cd 1.6 to 3.2 eV too high.", "Energies are from the Fermi level, and states are counted down to −12 eV, or −17 for Zr 4d and Zn 3d. A shell may have gaps between its marks, so its centre is a mean and needn't be a level. Weight in a distant band can pull a mark far out, and the centre too.", "Densities of states are of both spins, and are converged to about 5%, except beside narrow peaks and in dips. Those at the Fermi level are averaged over about 0.1 eV, so beside a steep edge they take in its tail.", "The rest of the states lies in shells that aren't named, such as most elements' outer s, or in no orbital, as between the atoms. Most metals' empty p shells aren't projected on, so their neighbours' counts and shares take in part of that weight."], "values": {"filled_shells": {"Zr 4d": {"electrons_per_atom": 3.0, "centre_eV": -2.84, "lower_mark_eV": -5.0, "upper_mark_eV": -0.6}, "Rh 4d": {"electrons_per_atom": 8.4, "centre_eV": -2.82, "lower_mark_eV": -4.4, "upper_mark_eV": -1.4}, "Zn 3d": {"electrons_per_atom": 10.0, "centre_eV": -7.34, "lower_mark_eV": -7.7, "upper_mark_eV": -6.9}}, "states_at_the_fermi_level_per_eV_per_atom": 0.39, "mean_states_per_eV_per_atom_in_ranges_from_the_fermi_level": {"−1.5 to 0 eV": 0.51, "−0.3 to 0 eV": 0.42, "0 to 0.3 eV": 0.33, "0 to 1.5 eV": 0.54}, "shares_at_the_fermi_level_percent": {"Zr 4d": 35, "Rh 4d": 28, "Zn 3d": 1, "the rest": 36}, "states_at_the_fermi_level_per_eV_per_atom_of_its_element": {"Zr 4d": 0.49, "Rh 4d": 0.26, "Zn 3d": 0.008}}, "structure": {"cell": {"a": 7.894, "b": 4.519, "c": 7.476, "beta": 121.08}, "sites": [["Zr", "4i", 0.2488, 0, 0.8292], ["Rh", "2a", 0, 0, 0], ["Rh", "4i", 0.461, 0, 0.2602], ["Zn", "4i", 0.1987, 0, 0.3985]], "relaxed_in": "r²SCAN", "starting_structure": "a calculated one from the Alexandria database"}, "ground_state": {"method": "r²SCAN", "program": "our DFT code", "energy_above_hull_meV_per_atom": 76, "magnetic_order": "none"}, "notes_on_the_results": {"notes": ["Within 1.5 eV of the Fermi level the density of states, per eV and atom and averaged over about 0.1 eV, is highest (0.93) at the upper end of that range. Within 1.5 eV of the Fermi level it is lowest (0.30) at +0.25 eV."]}, "run_times": {"this_property": ["Our DFT code, r²SCAN single point with density of states (7 atoms, 10×10×10 k-mesh, 18×18×18 k-mesh for the density of states): 58 s on 16 vCPUs (AMD EPYC)."]}}